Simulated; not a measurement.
{"formula": "CsPbYCl6", "space_group": "P312", "property": "effective masses", "method": {"name": "r²SCAN+rVV10 without spin–orbit coupling or phonons, as the bare bands' conductivity masses, averaged over each edge's carriers at 300 K", "program": "The DFT code and BoltzTraP2 26.3.1"}, "notes": ["A carrier's mass is the harmonic mean over directions.", "The distance to the next band is the least at one k-point, among the states within 0.1 eV of the edge.", "Spin–orbit coupling on its heavy atoms can change the masses markedly.", "Coordinates of k are in the reciprocal axes of the conventional cell.", "The remaining notes are on the crystal's structure and ground state.", "The gap of a halide in r²SCAN+rVV10 is typically 25 to 35% too narrow, by our tests.", "With spin–orbit coupling a gap in r²SCAN+rVV10 is usually too narrow, so it needn't be nearer the real one than the gap without."], "caution": "Some of these results are doubtful; see the notes after them.", "structure": {"cell": {"a": 7.314, "c": 7.112}, "sites": [["Cs", "1a", 0, 0, 0], ["Pb", "1d", "1/3", "2/3", 0.5], ["Y", "1f", "2/3", "1/3", 0.5], ["Cl", "6l", 0.3917, 0.0245, 0.7175]], "relaxed_in": "r²SCAN+rVV10", "starting_structure": "a calculated one from the Alexandria database"}, "values": {"electron_mass_mₑ": 3.3, "electron_masses_by_direction_mₑ": {"in the ab plane": 3.2, "along c": 3.6}, "electron_density_of_states_mass_mₑ": 3.5, "effective_density_of_conduction_states_at_300_K_per_cm3": 1.6e+20, "conduction_bottom_at": "A", "distance_to_the_next_conduction_band_eV": 0.05, "hole_mass_mₑ": 9.0, "hole_masses_by_direction_mₑ": {"in the ab plane": 6.9, "along c": 23}, "hole_density_of_states_mass_mₑ": 8.7, "effective_density_of_valence_states_at_300_K_per_cm3": 6.4e+20, "valence_top_at": "near k = (0.33, 0.33, 0.36)", "distance_to_the_next_valence_band_eV": 0.76}, "ground_state": {"method": "r²SCAN+rVV10", "program": "dft", "energy_above_hull_meV_per_atom": 58, "magnetic_order": "none"}, "notes_on_the_results": {"on_the_method": {"known_error": "We have no test on bands as narrow as its electrons' and holes', whose masses depend strongly on the functional, and whose real carriers often hop as small polarons."}}, "run_times": {"this_property": ["r²SCAN+rVV10 single point with band energies (9 atoms, 4×4×4 k-mesh, bands at 33 k-points): 11 s on 4 vCPUs (AMD EPYC).", "r²SCAN+rVV10 single point with band energies, 3 runs (9 atoms, 4×4×4 k-mesh): from 6 s (bands at 147 k-points) to 20 s (bands at 320 k-points) on 16 vCPUs, summing to 39 s.", "BoltzTraP2, band interpolation and Boltzmann transport (9 atoms, 6 bands, 144 irreducible k-points): 3 s on 4 vCPUs (AMD EPYC).", "Together these used 11 vCPU-minutes."]}}